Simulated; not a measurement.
{"series": "Al0.75Sc0.25N with 3 O on anion sites and 1 cation vacancy, in a cell of 48 formula units, as a film", "what_changes": "the strain", "about": "These values are gathered from the members' own records, and the series may have further members that aren't given here. A pair of members is compared in the methods that have both. The methods disagree on it if two put it in opposite orders, each by more than any stated margin, and it's otherwise too close to tell if one is within that margin. Signs are counted likewise. A percentage is null where the mean size is within the margin. Agreement between methods doesn't show that they're right.", "quantities": [{"quantity": "the wurtzite phase's gap, in eV", "methods_and_checks": ["DFT, from structures that the learned potential PET-MAD proposed. Each semilocal functional has its own relaxations, and any other method is a single point on those of r²SCAN+rVV10. A film is a bulk cell, strained from its own composition's stress-free wurtzite phase. The gap counts a defect's level. The nearest checks against measurements follow. The HSE06 gap, against AlScN, AlBN, AlYN and ZnMgO films: 12% off on 13 values (mark 10%); the changes are 39% off; 7 of 8 go the right way. This missed our marks."], "members": [{"member": "-3%", "r²SCAN+rVV10": 3.71, "r²SCAN": 3.72, "PBEsol": 3.28, "LDA": 3.28, "HSE06": 4.6}, {"member": "-2%", "r²SCAN+rVV10": 3.77, "r²SCAN": 3.78, "PBEsol": 3.33, "LDA": 3.33, "HSE06": 4.66}, {"member": "-1%", "r²SCAN+rVV10": 3.78, "r²SCAN": 3.79, "PBEsol": 3.31, "LDA": 3.3, "HSE06": 4.66}, {"member": "0%", "r²SCAN+rVV10": 3.73, "r²SCAN": 3.74, "PBEsol": 3.25, "LDA": 3.24, "HSE06": 4.62}, {"member": "1%", "r²SCAN+rVV10": 3.66, "r²SCAN": 3.68, "PBEsol": 3.19, "LDA": 3.17, "HSE06": 4.57}, {"member": "2%", "r²SCAN+rVV10": 3.57, "r²SCAN": 3.6, "PBEsol": 3.08, "LDA": 3.05, "HSE06": 4.47}, {"member": "3%", "r²SCAN+rVV10": 3.42, "r²SCAN": 3.46, "PBEsol": 2.92, "LDA": 2.87, "HSE06": 4.32}], "agreement": {"margin": 0.03, "all methods": {"on_each_member's_sign": {"agree": 7, "disagree": 0}, "on_each_pair's_order": {"agree": 17, "disagree": 0, "too_close_to_tell": 4}}, "r²SCAN against r²SCAN+rVV10": {"on_each_member's_sign": {"agree": 7, "disagree": 0}, "on_each_pair's_order": {"agree": 19, "disagree": 0, "too_close_to_tell": 2}, "mean_difference": 0.0186, "mean_absolute_difference_as_percent_of_the_mean_size": 0.5, "mean_absolute_difference_in_changes_between_members_as_percent_of_their_mean_size": 9.0}, "PBEsol against r²SCAN+rVV10": {"on_each_member's_sign": {"agree": 7, "disagree": 0}, "on_each_pair's_order": {"agree": 18, "disagree": 0, "too_close_to_tell": 3}, "mean_difference": -0.469, "mean_absolute_difference_as_percent_of_the_mean_size": 12.8, "mean_absolute_difference_in_changes_between_members_as_percent_of_their_mean_size": 20.6}, "LDA against r²SCAN+rVV10": {"on_each_member's_sign": {"agree": 7, "disagree": 0}, "on_each_pair's_order": {"agree": 18, "disagree": 0, "too_close_to_tell": 3}, "mean_difference": -0.486, "mean_absolute_difference_as_percent_of_the_mean_size": 13.3, "mean_absolute_difference_in_changes_between_members_as_percent_of_their_mean_size": 34.2}, "HSE06 against r²SCAN+rVV10": {"on_each_member's_sign": {"agree": 7, "disagree": 0}, "on_each_pair's_order": {"agree": 18, "disagree": 0, "too_close_to_tell": 3}, "mean_difference": 0.894, "mean_absolute_difference_as_percent_of_the_mean_size": 24.4, "mean_absolute_difference_in_changes_between_members_as_percent_of_their_mean_size": 7.7}}}, {"quantity": "the barrier to uniform reversal by the layered hexagonal structure, in meV per formula unit", "methods_and_checks": ["DFT, from structures that the learned potential PET-MAD proposed. Each semilocal functional has its own relaxations, and any other method is a single point on those of r²SCAN+rVV10. A film is a bulk cell, strained from its own composition's stress-free wurtzite phase. A barrier is its top over the starting state, so it leaves out the larger climb from any lower structure on the way. Barriers have no measured values. The nearest checks against measurements follow, for r²SCAN+rVV10. The steepest slope of a uniform reversal's energy against its polarisation, in stress-free cells, against alloy films' coercive fields: 4.0 times as large on 9 values (mark 50%). This missed our marks. In clamped AlScN it's 6 times. Films switch by nuclei and moving walls. That slope's relative changes, against those of coercive fields: the changes are 39% off; 12 of 14 go the right way. This met our marks."], "members": [{"member": "-3%", "r²SCAN+rVV10": 508.6, "r²SCAN": 512.3, "PBEsol": 462.6, "LDA": 469.8, "HSE06": 505.5}, {"member": "-2%", "r²SCAN+rVV10": 427.3, "r²SCAN": 433.5, "PBEsol": 382.4, "LDA": 385.8, "HSE06": 425.9}, {"member": "-1%", "r²SCAN+rVV10": 352.1, "r²SCAN": 359.8, "PBEsol": 308.8, "LDA": 308.9, "HSE06": 351.9}, {"member": "0%", "r²SCAN+rVV10": 283.0, "r²SCAN": 291.9, "PBEsol": 241.8, "LDA": 239.1, "HSE06": 283.9}, {"member": "1%", "r²SCAN+rVV10": 219.8, "r²SCAN": 229.4, "PBEsol": 181.0, "LDA": 176.0, "HSE06": 221.4}, {"member": "2%", "r²SCAN+rVV10": 161.8, "r²SCAN": 171.8, "PBEsol": 125.8, "LDA": 119.0, "HSE06": 164.1}, {"member": "3%", "r²SCAN+rVV10": 108.7, "r²SCAN": 118.9, "PBEsol": 76.1, "LDA": 68.0, "HSE06": 111.5}], "agreement": {"margin": 2.0, "all methods": {"on_each_member's_sign": {"agree": 7, "disagree": 0}, "on_each_pair's_order": {"agree": 21, "disagree": 0}}, "r²SCAN against r²SCAN+rVV10": {"on_each_member's_sign": {"agree": 7, "disagree": 0}, "on_each_pair's_order": {"agree": 21, "disagree": 0}, "mean_difference": 8.04, "mean_absolute_difference_as_percent_of_the_mean_size": 2.7, "mean_absolute_difference_in_changes_between_members_as_percent_of_their_mean_size": 1.6}, "PBEsol against r²SCAN+rVV10": {"on_each_member's_sign": {"agree": 7, "disagree": 0}, "on_each_pair's_order": {"agree": 21, "disagree": 0}, "mean_difference": -40.4, "mean_absolute_difference_as_percent_of_the_mean_size": 13.7, "mean_absolute_difference_in_changes_between_members_as_percent_of_their_mean_size": 3.4}, "LDA against r²SCAN+rVV10": {"on_each_member's_sign": {"agree": 7, "disagree": 0}, "on_each_pair's_order": {"agree": 21, "disagree": 0}, "mean_difference": -42.1, "mean_absolute_difference_as_percent_of_the_mean_size": 14.3, "mean_absolute_difference_in_changes_between_members_as_percent_of_their_mean_size": 1.2}, "HSE06 against r²SCAN+rVV10": {"on_each_member's_sign": {"agree": 7, "disagree": 0}, "on_each_pair's_order": {"agree": 21, "disagree": 0}, "mean_difference": 0.414, "mean_absolute_difference_as_percent_of_the_mean_size": 0.6, "mean_absolute_difference_in_changes_between_members_as_percent_of_their_mean_size": 1.4}}}, {"quantity": "the barrier on the lowest free path found, in meV per formula unit", "methods_and_checks": ["DFT, from structures that the learned potential PET-MAD proposed. Each semilocal functional has its own relaxations, and any other method is a single point on those of r²SCAN+rVV10. A film is a bulk cell, strained from its own composition's stress-free wurtzite phase. A barrier is its top over the starting state, so it leaves out the larger climb from any lower structure on the way. On a free path the rows of atoms needn't reverse in step, so its barrier depends on the cell's size. The main method is r²SCAN+rVV10. The other methods have only the saddle that is highest in the main one. Barriers have no measured values. The nearest checks against measurements follow, for r²SCAN+rVV10. The steepest slope of a uniform reversal's energy against its polarisation, in stress-free cells, against alloy films' coercive fields: 4.0 times as large on 9 values (mark 50%). This missed our marks. In clamped AlScN it's 6 times. Films switch by nuclei and moving walls. That slope's relative changes, against those of coercive fields: the changes are 39% off; 12 of 14 go the right way. This met our marks."], "members": [{"member": "-3%", "r²SCAN+rVV10": 79.6, "r²SCAN": 76.0, "PBEsol": 76.8, "LDA": 80.4, "HSE06": 75.4}, {"member": "-2%", "r²SCAN+rVV10": 76.2, "r²SCAN": 73.1, "PBEsol": 73.0, "LDA": 76.6, "HSE06": 72.1}, {"member": "-1%", "r²SCAN+rVV10": 73.0, "r²SCAN": 70.3, "PBEsol": 70.2, "LDA": 73.1, "HSE06": 69.8}, {"member": "0%", "r²SCAN+rVV10": 72.3, "r²SCAN": 70.0, "PBEsol": 69.0, "LDA": 71.4, "HSE06": 69.9}, {"member": "1%", "r²SCAN+rVV10": 63.4, "r²SCAN": 61.7, "PBEsol": 60.4, "LDA": 62.1, "HSE06": 61.5}, {"member": "2%", "r²SCAN+rVV10": 59.0, "r²SCAN": 58.2, "PBEsol": 54.9, "LDA": 55.8, "HSE06": 57.9}, {"member": "3%", "r²SCAN+rVV10": 52.2, "r²SCAN": 52.1, "PBEsol": 46.9, "LDA": 46.7, "HSE06": 51.4}], "agreement": {"margin": 2.0, "all methods": {"on_each_member's_sign": {"agree": 7, "disagree": 0}, "on_each_pair's_order": {"agree": 20, "disagree": 0, "too_close_to_tell": 1}}, "r²SCAN against r²SCAN+rVV10": {"on_each_member's_sign": {"agree": 7, "disagree": 0}, "on_each_pair's_order": {"agree": 20, "disagree": 0, "too_close_to_tell": 1}, "mean_difference": -2.04, "mean_absolute_difference_as_percent_of_the_mean_size": 3.0, "mean_absolute_difference_in_changes_between_members_as_percent_of_their_mean_size": 12.8}, "PBEsol against r²SCAN+rVV10": {"on_each_member's_sign": {"agree": 7, "disagree": 0}, "on_each_pair's_order": {"agree": 20, "disagree": 0, "too_close_to_tell": 1}, "mean_difference": -3.5, "mean_absolute_difference_as_percent_of_the_mean_size": 5.2, "mean_absolute_difference_in_changes_between_members_as_percent_of_their_mean_size": 8.2}, "LDA against r²SCAN+rVV10": {"on_each_member's_sign": {"agree": 7, "disagree": 0}, "on_each_pair's_order": {"agree": 20, "disagree": 0, "too_close_to_tell": 1}, "mean_difference": -1.37, "mean_absolute_difference_as_percent_of_the_mean_size": 2.6, "mean_absolute_difference_in_changes_between_members_as_percent_of_their_mean_size": 21.8}, "HSE06 against r²SCAN+rVV10": {"on_each_member's_sign": {"agree": 7, "disagree": 0}, "on_each_pair's_order": {"agree": 20, "disagree": 0, "too_close_to_tell": 1}, "mean_difference": -2.53, "mean_absolute_difference_as_percent_of_the_mean_size": 3.7, "mean_absolute_difference_in_changes_between_members_as_percent_of_their_mean_size": 13.9}}}, {"quantity": "the polarisation that reverses by the layered hexagonal structure, in μC/cm²", "methods_and_checks": ["DFT, from structures that the learned potential PET-MAD proposed. Each semilocal functional has its own relaxations, and any other method is a single point on those of r²SCAN+rVV10. A film is a bulk cell, strained from its own composition's stress-free wurtzite phase. The nearest checks against measurements follow, for r²SCAN+rVV10. The polarisation, against the remanent one of AlScN, AlBN, AlYN, AlGdN, GaScN and ZnMgO films: 7% off on 15 values (mark 10%); the changes are 37% off; 6 of 6 go the right way. This met our marks."], "members": [{"member": "-3%", "r²SCAN+rVV10": 129.1, "r²SCAN": 128.8, "PBEsol": 128.3, "LDA": 130.2}, {"member": "-2%", "r²SCAN+rVV10": 123.7, "r²SCAN": 123.6, "PBEsol": 122.8, "LDA": 124.5}, {"member": "-1%", "r²SCAN+rVV10": 118.3, "r²SCAN": 118.3, "PBEsol": 117.2, "LDA": 118.7}, {"member": "0%", "r²SCAN+rVV10": 112.7, "r²SCAN": 112.9, "PBEsol": 111.5, "LDA": 112.7}, {"member": "1%", "r²SCAN+rVV10": 107.0, "r²SCAN": 107.4, "PBEsol": 105.4, "LDA": 106.2}, {"member": "2%", "r²SCAN+rVV10": 101.0, "r²SCAN": 101.6, "PBEsol": 98.8, "LDA": 99.2}, {"member": "3%", "r²SCAN+rVV10": 94.3, "r²SCAN": 95.5, "PBEsol": 91.3, "LDA": 91.1}], "agreement": {"margin": 0.3, "all methods": {"on_each_member's_sign": {"agree": 7, "disagree": 0}, "on_each_pair's_order": {"agree": 21, "disagree": 0}}, "r²SCAN against r²SCAN+rVV10": {"on_each_member's_sign": {"agree": 7, "disagree": 0}, "on_each_pair's_order": {"agree": 21, "disagree": 0}, "mean_difference": 0.286, "mean_absolute_difference_as_percent_of_the_mean_size": 0.4, "mean_absolute_difference_in_changes_between_members_as_percent_of_their_mean_size": 3.9}, "PBEsol against r²SCAN+rVV10": {"on_each_member's_sign": {"agree": 7, "disagree": 0}, "on_each_pair's_order": {"agree": 21, "disagree": 0}, "mean_difference": -1.54, "mean_absolute_difference_as_percent_of_the_mean_size": 1.4, "mean_absolute_difference_in_changes_between_members_as_percent_of_their_mean_size": 6.0}, "LDA against r²SCAN+rVV10": {"on_each_member's_sign": {"agree": 7, "disagree": 0}, "on_each_pair's_order": {"agree": 21, "disagree": 0}, "mean_difference": -0.5, "mean_absolute_difference_as_percent_of_the_mean_size": 1.0, "mean_absolute_difference_in_changes_between_members_as_percent_of_their_mean_size": 12.0}}}]}